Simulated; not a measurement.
{"material": "amorphous Zn₇₂In₂₈ oxide", "family": "amorphous oxide semiconductors", "design": {"base": "Zn", "second": "In", "second_percent": 28, "third": null, "third_percent": 0, "fourth": null, "fourth_percent": 0}, "nominal_atomic_percent": {"In": 13.08, "O": 53.27, "Zn": 33.64}, "method": "One cell of this glass, which learned potentials quenched from the melt and DFT then relaxed. One cell's values scatter about the glass's. Springs kept the hot anions from pairing. So fast a quench leaves more disorder than a real glass has, and the composition may really crystallise or unmix. VASP then calculated the cells in r²SCAN+rVV10 at one k-point, without spin. A cell counts as relaxed if no force is over 0.15 eV/Å. A learned potential proposes how the ions follow a strain or a field, and directions in which it slides are pinned. That can leave one cell's modulus a fifth too high. The moduli are Voigt's averages, an upper bound. Neighbours are counted within 1.32 times the cation's usual distance to its three nearest anions, and their means are over the cations. The mean bond length averages each kind of bond's median. The formation energy is from the elements' crystals and molecules, whose runs had their own cutoff and k-meshes, with no correction. The electrons' responses are plain r²SCAN's. ε∞ is from our DFT code, by perturbation theory on a 3×3×3 mesh, with the cells as VASP had relaxed them. The ions' part of κ is VASP's, with Born charges from a finite field at one k-point. The spectrum is VASP's, of independent electrons on a 3×3×3 mesh, with the empty bands raised by HSE06's shift. Tauc's line is fitted where α is 30,000 to 200,000 per cm, and no gap is given where it ends well below the cells' lowest transitions. The index is at 633 nm, from our DFT code's ε∞, with that spectrum's dispersion.", "check_against_measurements": {"summary": "Against measurements on dense films and bulk glasses of oxides and oxynitrides, this method's mean error, and its root-mean-square error in a change, were: density 1% low and 5% (45 cases); Young's modulus 18% low and 21% (29 cases); index 1% high and 3% (34 cases); dielectric constant κ 3% low and 37% (76 cases); Tauc gap 13% low and 23% (31 cases, and 1 with no value). Over amorphous materials of all sorts, they were 1% high and 2% for 50 bond lengths, and 1% high and 13% for 53 coordination numbers. No formation energy or thermal conductivity was compared. Those cases had ε∞ from VASP's finite field at one k-point, so the index and κ with our DFT code's ε∞ haven't been compared with measurements.", "properties": {"density": {"bar": "met", "least_change_taken_as_resolved": "12%"}, "Young's modulus": {"bar": "missed, with an error in a change of 21% (23% among films), against a bar of 11% and 64% for predicting no change", "least_change_taken_as_resolved": "26%"}, "refractive index": {"bar": "missed, with an error in a change of 4.1% among films, against a bar of 3.5% and 19% for predicting no change", "least_change_taken_as_resolved": "7%"}, "dielectric constant κ": {"bar": "missed, with an error in a change of 37% (45% among films), against a bar of 15% and 90% for predicting no change", "least_change_taken_as_resolved": "57%"}, "mean bond length": {"bar": "missed, with an error in a change of 2.7% among films, against a bar of 2% and 22% for predicting no change", "least_change_taken_as_resolved": "4%"}, "mean coordination number": {"bar": "missed, with an error in a change of 13% (15% among films), against a bar of 10% and 69% for predicting no change", "least_change_taken_as_resolved": "17%"}}}, "atoms_in_the_cell": {"In": 12, "O": 51, "Zn": 33}, "density_g_per_cm3": 5.98, "youngs_modulus_gpa": 88.526, "mean_coordination": 4.511, "mean_bond_length_angstrom": 2.041, "formation_energy_ev_per_atom": -1.602, "static_dielectric_constant": 15.387, "refractive_index": 2.234, "bulk_modulus_gpa": 101.29, "shear_modulus_gpa": 32.682, "electronic_dielectric_constant": 4.501, "hse06_gap_between_levels_at_gamma_ev": 2.039, "failures": [], "structure_from_the_learned_potential": {"cubic_cell_side_angstrom": 10.667, "positions_angstrom": {"In": [[3.643, 1.65, 0.378], [9.148, 8.68, 1.85], [6.211, 0.248, 1.926], [4.193, 10.162, 8.19], [7.102, 6.088, 1.415], [1.98, 7.735, 7.309], [9.103, 1.354, 7.788], [1.882, 3.828, 3.34], [10.435, 4.86, 7.063], [5.604, 5.185, 9.376], [2.756, 4.047, 8.851], [5.859, 3.609, 3.24]], "O": [[7.895, 7.992, 5.477], [6.367, 6.218, 7.727], [0.045, 4.445, 2.513], [9.002, 5.275, 5.473], [8.906, 7.175, 0.339], [0.99, 5.722, 0.186], [3.663, 5.483, 10.104], [10.251, 0.205, 9.125], [7.227, 4.629, 10.485], [0.241, 9.978, 1.157], [8.116, 9.01, 8.583], [9.111, 3.286, 7.224], [3.474, 6.773, 5.78], [5.374, 10.274, 10.14], [9.292, 6.356, 8.161], [0.914, 8.176, 9.245], [10.214, 7.237, 3.162], [5.196, 5.449, 2.413], [0.463, 1.052, 6.668], [1.147, 4.086, 5.446], [7.381, 7.791, 2.539], [1.591, 5.67, 7.754], [2.535, 5.834, 2.781], [9.727, 9.864, 3.692], [7.842, 4.534, 2.789], [7.97, 0.396, 6.337], [9.217, 2.304, 4.348], [5.417, 9.108, 6.669], [3.745, 7.957, 8.677], [6.084, 7.077, 10.425], [3.971, 4.037, 7.178], [0.148, 8.566, 6.444], [8.033, 10.359, 0.966], [3.005, 8.447, 0.744], [6.355, 2.891, 5.157], [7.644, 1.551, 9.396], [5.15, 1.207, 7.409], [4.57, 3.021, 9.763], [2.521, 3.261, 1.208], [2.681, 9.657, 6.8], [6.773, 10.521, 3.872], [1.311, 1.746, 3.545], [2.112, 9.767, 3.963], [6.267, 2.295, 1.608], [1.045, 3.033, 9.23], [3.825, 3.296, 4.014], [4.261, 0.792, 5.081], [4.044, 0.385, 1.99], [9.611, 2.517, 0.789], [2.638, 0.402, 9.597], [4.638, 8.427, 3.728]], "Zn": [[9.734, 0.658, 0.322], [7.694, 2.862, 0.293], [1.6, 9.598, 10.492], [3.994, 6.612, 3.782], [10.058, 9.026, 8.247], [2.417, 6.992, 10.142], [7.925, 6.396, 6.616], [0.686, 10.65, 2.932], [7.328, 9.277, 6.828], [6.15, 0.843, 5.595], [0.6, 3.692, 0.446], [3.271, 9.166, 2.498], [1.162, 10.168, 5.692], [9.277, 3.082, 2.608], [0.794, 6.308, 2.04], [3.943, 9.533, 5.229], [3.219, 1.274, 3.613], [5.907, 2.027, 8.867], [4.888, 7.267, 7.094], [6.581, 8.52, 4.079], [7.745, 7.222, 9.338], [10.31, 6.574, 9.806], [2.742, 5.016, 6.057], [1.222, 1.221, 8.498], [4.746, 8.409, 10.469], [8.557, 0.49, 4.419], [8.109, 3.484, 5.558], [7.301, 10.249, 9.806], [3.626, 4.964, 1.326], [4.411, 2.612, 5.973], [0.324, 2.302, 5.219], [9.762, 8.24, 4.834], [9.279, 5.599, 3.602]]}}, "structure_relaxed_by_dft": {"cubic_cell_side_angstrom": 10.651, "positions_angstrom": {"In": [[3.704, 1.661, 0.382], [9.136, 8.677, 1.855], [6.194, 0.218, 1.926], [4.188, 10.149, 8.189], [7.099, 6.093, 1.415], [1.98, 7.728, 7.302], [9.108, 1.352, 7.777], [1.885, 3.825, 3.321], [10.423, 4.831, 7.078], [5.601, 5.155, 9.355], [2.746, 4.046, 8.847], [5.857, 3.603, 3.227]], "O": [[7.883, 7.977, 5.471], [6.354, 6.174, 7.7], [0.044, 4.441, 2.524], [9.003, 5.259, 5.478], [8.899, 7.163, 0.356], [0.994, 5.694, 0.182], [3.665, 5.477, 10.082], [10.254, 0.193, 9.105], [7.224, 4.621, 10.475], [0.244, 9.96, 1.157], [8.1, 8.988, 8.575], [9.07, 3.29, 7.248], [3.46, 6.78, 5.772], [5.368, 10.264, 10.149], [9.285, 6.341, 8.159], [0.92, 8.162, 9.232], [10.185, 7.227, 3.153], [5.196, 5.452, 2.415], [0.451, 1.062, 6.655], [1.139, 4.092, 5.426], [7.336, 7.826, 2.508], [1.592, 5.665, 7.74], [2.527, 5.825, 2.775], [9.71, 9.852, 3.689], [7.824, 4.525, 2.776], [7.955, 0.404, 6.337], [9.192, 2.305, 4.344], [5.407, 9.096, 6.665], [3.75, 7.953, 8.666], [6.076, 7.052, 10.401], [3.955, 4.033, 7.169], [0.151, 8.544, 6.437], [8.022, 10.346, 0.974], [2.996, 8.419, 0.746], [6.328, 2.89, 5.147], [7.659, 1.54, 9.385], [5.14, 1.2, 7.404], [4.595, 3.039, 9.73], [2.526, 3.248, 1.18], [2.664, 9.66, 6.811], [6.746, 10.52, 3.88], [1.312, 1.75, 3.536], [2.093, 9.738, 3.964], [6.215, 2.274, 1.587], [1.007, 3.05, 9.152], [3.824, 3.293, 3.993], [4.22, 0.792, 5.091], [4.031, 0.371, 1.988], [9.608, 2.509, 0.785], [2.659, 0.423, 9.591], [4.626, 8.421, 3.725]], "Zn": [[9.715, 0.651, 0.306], [7.687, 2.852, 0.292], [1.604, 9.594, 10.468], [3.998, 6.599, 3.769], [10.039, 9.001, 8.233], [2.415, 6.975, 10.119], [7.925, 6.387, 6.61], [0.681, 10.649, 2.925], [7.32, 9.268, 6.818], [6.12, 0.842, 5.593], [0.593, 3.675, 0.42], [3.248, 9.145, 2.493], [1.152, 10.164, 5.683], [9.267, 3.075, 2.602], [0.787, 6.306, 2.032], [3.918, 9.51, 5.229], [3.222, 1.268, 3.594], [5.935, 2.035, 8.831], [4.893, 7.249, 7.08], [6.563, 8.507, 4.091], [7.734, 7.193, 9.319], [10.3, 6.57, 9.804], [2.729, 5.02, 6.044], [1.245, 1.211, 8.478], [4.742, 8.384, 10.468], [8.537, 0.492, 4.416], [8.081, 3.478, 5.568], [7.294, 10.23, 9.795], [3.63, 4.969, 1.317], [4.38, 2.615, 5.956], [0.319, 2.306, 5.2], [9.755, 8.221, 4.83], [9.283, 5.568, 3.611]]}}, "run_times": ["melt and quench on the learned potential PET-MAD-S 1.6, 2 runs (103 atoms): 2,252 to 2,582 s each on 16 vCPUs (Intel Xeon).", "r²SCAN response to a field in our DFT code, 4 runs (96 to 105 atoms): 32 to 37 s each on one H100."]}